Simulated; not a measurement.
{"formula": "PrOI", "space_group": "P4/nmm", "property": "phonon spectrum", "method": {"name": "harmonic phonons by finite displacements in r²SCAN+rVV10", "program": "Our DFT code for the forces and phonopy 4.13 for the interpolation, with our own scripts for the force constants and sums", "known_error": "In our tests of r²SCAN on insulators without moments, the highest optical frequency at Γ, without any longitudinal shift, was typically 1.3% from the measured one (91 crystals) and the entropy at 298 K 1.2% (62), with nine in ten within about 6 and 4%, but one soft polar mode was 30% too low."}, "notes": ["The force constants are from frozen waves at 12 distinct wavevectors, on a superlattice that is at least 16 Å across.", "The LO–TO splitting is from Born charges and ε∞ found by perturbation theory in our DFT code with r²SCAN.", "The optical frequencies at Γ are without the shift of the longitudinal modes.", "The sums over the modes are given whether or not the crystal survives to each temperature, and leave out anharmonicity and thermal expansion.", "The sums also lack the part of the 4f electrons that are held in the core.", "An instability between the calculated wavevectors could be missed, as could a weak one to a uniform strain.", "The Debye temperature is that of a Debye spectrum with the same mean frequency, and can lie far from the usual one, which rests on the sound waves.", "The dispersion's lines are in the reciprocal axes of the conventional cell, and run from Γ up to the wave that doubles the primitive cell. A point with * is interpolated, which is least sure for the lowest branches, and can make a real mode imaginary. At ζ = 0 the longitudinal modes have their shift for that direction.", "Our tests of these vibrations against measurement had no crystal with a partly filled 4f shell in the core.", "The values leave out spin–orbit coupling.", "The remaining notes are on the crystal's structure and ground state.", "Pr is calculated as trivalent, with its 4f electrons held in the core, so their moment and levels are left out. Its PAW file is pslibrary's, regenerated with an added f projector that was set by agreement with VASP.", "Pr's filled 4f level can really lie above the anions' bands, and narrow the gap greatly.", "The gap in r²SCAN+rVV10 is usually too narrow, unless a real 4f level lies inside it.", "With spin–orbit coupling a gap in r²SCAN+rVV10 is usually too narrow, so it needn't be nearer the real one than the gap without.", "The ground state's values with spin–orbit coupling are our DFT code's without it, plus the changes that VASP finds in r²SCAN, since our DFT code can't add it with our PAW files that hold 4f electrons in the core."], "caution": "The crystal's structure or ground state is in some doubt; see the notes after the results.", "values": {"has_imaginary_modes": false, "highest_frequency_cm-1": 545, "optical_frequencies_at_gamma_cm-1": [62, 62, 74, 74, 91, 105, 128, 128, 189, 344, 344, 353, 468, 468, 478], "highest_longitudinal_frequency_at_gamma_cm-1": 535, "frequencies_at_zone_boundary_cm-1": {"Z": [20, 20, 26, 54, 54, 78, 78, 80, 120, 128, 128, 190, 344, 344, 353, 468, 468, 535], "X": [56, 56, 74, 74, 89, 89, 104, 104, 108, 108, 195, 195, 364, 364, 412, 412, 482, 482], "R": [56, 56, 78, 78, 81, 81, 106, 106, 108, 108, 196, 196, 363, 363, 412, 412, 483, 483], "M": [83, 83, 85, 85, 92, 92, 119, 119, 127, 127, 206, 206, 322, 322, 325, 325, 545, 545], "A": [83, 83, 86, 86, 91, 91, 119, 119, 128, 128, 206, 206, 322, 322, 325, 325, 544, 544]}, "dispersion_cm-1": {"(ζ, 0, 0)": {"ζ = 0": [0, 0, 0, 62, 62, 75, 91, 92, 105, 128, 128, 189, 344, 353, 461, 468, 468, 478], "ζ = 1/8*": [18, 26, 43, 62, 69, 77, 81, 100, 105, 127, 142, 186, 350, 352, 446, 464, 465, 488], "ζ = 1/4": [41, 44, 61, 73, 76, 79, 84, 96, 117, 123, 167, 181, 350, 365, 414, 452, 470, 492], "ζ = 3/8*": [53, 59, 65, 74, 81, 90, 96, 99, 115, 117, 188, 188, 353, 385, 387, 434, 476, 489], "ζ = 1/2": [56, 56, 74, 74, 89, 89, 104, 104, 108, 108, 195, 195, 364, 364, 412, 412, 482, 482]}, "(ζ, ζ, 0)": {"ζ = 0": [0, 0, 0, 62, 62, 75, 91, 92, 105, 128, 128, 189, 344, 353, 461, 468, 468, 478], "ζ = 1/8*": [25, 37, 55, 69, 69, 79, 79, 97, 113, 139, 142, 183, 340, 350, 435, 452, 478, 495], "ζ = 1/4": [57, 68, 75, 78, 81, 84, 91, 92, 123, 145, 170, 188, 327, 347, 386, 408, 508, 515], "ζ = 3/8*": [79, 79, 82, 82, 89, 92, 103, 110, 124, 138, 196, 201, 319, 336, 343, 350, 534, 535], "ζ = 1/2": [83, 83, 85, 85, 92, 92, 119, 119, 127, 127, 206, 206, 322, 322, 325, 325, 545, 545]}, "(0, 0, ζ)": {"ζ = 0": [0, 0, 0, 62, 62, 75, 75, 91, 116, 128, 128, 189, 344, 344, 353, 468, 468, 535], "ζ = 1/8*": [7, 7, 9, 61, 61, 75, 75, 89, 117, 128, 128, 189, 344, 344, 353, 468, 468, 535], "ζ = 1/4*": [13, 13, 18, 58, 58, 77, 77, 86, 118, 128, 128, 189, 344, 344, 353, 468, 468, 535], "ζ = 3/8*": [18, 18, 24, 55, 55, 78, 78, 82, 120, 128, 128, 190, 345, 345, 353, 468, 468, 535], "ζ = 1/2": [20, 20, 26, 54, 54, 78, 78, 80, 120, 128, 128, 190, 344, 344, 353, 468, 468, 535]}}, "density_of_states": {"bin_width_cm-1": 40, "percent_of_modes": [2, 19, 27, 8, 9, 1, 0, 0, 12, 6, 4, 3, 6, 3]}, "mean_frequency_cm-1": 207, "mean_frequency_by_element_cm-1": {"Pr": 139, "O": 405, "I": 78}, "debye_temperature_of_the_mean_frequency_K": 398, "widest_gap_cm-1": 113, "branch_groups": [{"branches": 12, "range_cm-1": [0, 206], "kinetic_energy_percent": {"I": 50, "Pr": 48}}, {"branches": 6, "range_cm-1": [319, 545], "kinetic_energy_percent": {"O": 97}}], "zero_point_energy_meV_per_atom": 38.6, "vibrational_free_energy_meV_per_atom": {"50 K": 38, "100 K": 33, "200 K": 12, "298 K": -18, "600 K": -152, "1000 K": -388}, "vibrational_entropy_J_per_K_mol_atoms": {"50 K": 5.2, "100 K": 13.3, "200 K": 25.4, "298 K": 33.8, "600 K": 50.2, "1000 K": 62.7}, "isochoric_heat_capacity_J_per_K_mol_atoms": {"50 K": 8.9, "100 K": 14.6, "200 K": 20.0, "298 K": 22.2, "600 K": 24.2, "1000 K": 24.7}, "isochoric_specific_heat_at_298_K_J_per_g_K": 0.235, "mean_on_site_force_constant_N_per_m": {"Pr": 198, "O": 162, "I": 49}, "rms_displacement_along_one_axis_at_298_K_Å": {"Pr": 0.083, "O": 0.09, "I": 0.112}, "rms_displacement_along_one_axis_at_0_K_Å": {"Pr": 0.033, "O": 0.055, "I": 0.043}, "rms_displacement_by_axis_at_298_K_Å": {"Pr": {"c": 0.1, "perpendicular to c": 0.074}, "O": {"c": 0.109, "perpendicular to c": 0.078}, "I": {"c": 0.112, "perpendicular to c": 0.113}}}, "structure": {"origin_choice": 2, "cell": {"a": 4.107, "c": 9.202}, "sites": [["Pr", "2c", 0.25, 0.25, 0.1282], ["O", "2a", 0.75, 0.25, 0], ["I", "2c", 0.25, 0.25, 0.668]], "relaxed_in": "r²SCAN+rVV10", "starting_structure": "a measured one from the Crystallography Open Database"}, "ground_state": {"method": "r²SCAN+rVV10", "program": "our DFT code", "energy_above_hull_meV_per_atom": 0, "magnetic_order_without_4f_moments": "none"}, "notes_on_the_results": {"notes": ["The zone's boundary is listed only where a wave doubles the cell. The softest mode there has 57% of its kinetic energy on Pr and 36% on I, and moves the atoms mostly perpendicular to c.", "The remaining notes are on the crystal's structure and ground state.", "The ground state's band edges weren't searched for again with spin–orbit coupling, so its gap with that may be too wide."]}, "run_times": {"this_property": ["Our DFT code, r²SCAN+rVV10 single point, 20 runs: from 8 s (6 atoms, 64 k-points) to 27 s (12 atoms, 32 k-points) on 4 vCPUs (AMD EPYC), summing to 6.0 min.", "Our DFT code, r²SCAN+rVV10 single point, 18 runs (24 atoms, 16 k-points): 12 to 15 s each on 16 vCPUs (AMD EPYC), summing to 4.0 min.", "Our DFT code, r²SCAN DFPT permittivity and Born charges with their ground state (6 atoms, 64 k-points, 64-point k-mesh for the field's response in a reduced basis, 384-point k-mesh for the sum of the electric susceptibility): 1.8 min on 4 vCPUs (AMD EPYC).", "phonopy, phonon spectrum and thermal properties from given force constants (6 atoms): 2 s on 4 vCPUs (AMD EPYC).", "phonopy, phonon density of states from given force constants (6 atoms): 2 s on 4 vCPUs (AMD EPYC).", "phonopy, phonon dispersion from given force constants (6 atoms): 1 s on 4 vCPUs (AMD EPYC).", "Together these used 95 vCPU-minutes."]}}